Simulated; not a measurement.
{"film": "amorphous In–Zn oxide (In:Zn = 1:1)", "defect": "an oxygen vacancy", "method": "Plane-wave PAW DFT in VASP 6.6.1, with the potentials In_d, Ga_d_GW, Zn, O and H, at 450 eV, in a periodic amorphous cell of about 72 metal atoms, made self-consistent at the one k-point (¼, ¼, ¼). Each run begins with a rough one in PBEsol, which in a charged cell gives a BRMIX warning, as it starts from neutral atoms. Every run is a single point at a structure that r²SCAN relaxed in our DFT code, in a cell that a learned potential had quenched. A defect's structure is a minimum from a search about one site. It needn't be the lowest there, nor its charge the stable one. The cell has one defect for about 100 O, and a uniform background cancels any charge. Its O are matched to the perfect film's by the least movement, which also names any vacant site, and a distance from the defect is from the nearest of that site and its H. r²SCAN and LAK are meta-GGAs, and HSE06 is a screened hybrid. A quadrupole coupling, as NMR sees it, is C_Q = eQV_zz/h, where V_zz is the largest principal value in size of the electric field gradient at the nucleus, with the atoms at rest and no spin. η is that tensor's asymmetry, from 0 to 1, and near 1 the sign of C_Q means little. Q is 2.85783 for ²H, −25.58 for ¹⁷O, 772 for ¹¹⁵In, 107 for ⁷¹Ga and 122 for ⁶⁷Zn, in mb (Pyykkö, Mol. Phys. 116, 1328, 2018), the last good to 8%. The cores are frozen, so their polarisation is left out. The atoms described are any H, any hydroxyl's O, the nearest metal to any H on metal and, where electrons are trapped, the nearby metal or pair of metals whose spheres gain most s electrons in r²SCAN. Beside an H, those must also match the metals that hold the electrons in our DFT code. If that leaves no O or no metal, the most changed one is added, which is that within 4 Å whose 1s level the defect moves most, up or down. In, Ga and Zn count as bonded to O within 2.65, 2.35 and 2.5 Å, and to H within 2.45, 2.2 and 2.25, and H to O within 1.3.", "film's_making": "The film is modelled by 7 cubic, periodic and stoichiometric cells of 162 atoms, with no surface and no hydrogen of their own. A learned potential cooled each from a melt, at 10 K/ps from 1,900 to 700 K, at no pressure. 5 more of this film's cells were dropped for beginning to crystallise. r²SCAN relaxed the cells to zero pressure, though a cube keeps a shear stress of about 1 GPa, and aged them: it put a vacancy (neutral, and +2) or a proton at each O, or a hydride beside each metal atom, relaxed, undid that and relaxed again, and kept any form that was over 0.04 eV lower with no O–O or metal–metal bond. A wider search can still find lower ones. A sputtered or ALD film isn't made so, and its structure may differ.", "known_errors": "Against PySCF's r²SCAN with all electrons in 11 small molecules, the gradients at In, Ga and Zn were on average 10 to 12% too small with the usual potentials, and 2 to 4% with semicore ones, which free the next s and p shells. With either they were about 4% too small at O, and 3% too large at H. In four cells of amorphous InGaZnO₄, semicore potentials raised In's by 10%, Ga's by 9% and Zn's by 4%. No value here is corrected for that. In five defects' cells with the usual potentials, a cutoff of 600 eV or four k-points moved an element's in r²SCAN by under 1% on average. No larger cell was tried, and no second code has repeated a film.", "lab_check": "Against seven measured couplings of Zn, Ga and O in crystalline oxides and hydroxides, r²SCAN's median miss was 20%, which misses our bar of 15%, LAK's 20% and HSE06's 18%. r²SCAN's were 20 to 26% too small at three Ga, 43% at the one Zn, and up to 17% too large at three O. With semicore potentials, which we tried afterwards, its median miss was 18%. We found none at In or H, or in a film.", "series": "Quadrupole couplings: oxygen vacancies in amorphous In–Zn oxide (In:Zn = 1:1)", "cell": {"name": "cell 1, site 76", "atoms_with_no_defect": "In36 Zn36 O90", "side_Å": 12.82, "film's_density_g/cm³": 6.32}, "charge": "0", "metals_about_the_vacant_site_in_the_perfect_film": "In2Zn2", "atoms_within_4_Å_of_the_defect_or_described_below,_by_their_numbers_in_this_cell,_xyz_in_Å": "the vacant site: 0.00 0.00 0.00; Zn 65: 0.09 -1.07 1.18; In 7: 1.42 1.26 -0.46; Zn 39: 0.55 -1.41 -1.47; In 12: -1.58 1.43 0.97; O 120: 0.23 2.50 0.89; O 95: -2.73 -0.20 0.18; O 72: -0.57 2.06 -1.80; O 130: 0.47 -2.81 -0.24; O 150: 1.52 -0.16 -2.50; O 85: -1.09 -1.23 -2.63; O 156: 1.73 -1.62 2.05; O 136: -0.77 0.66 3.00; O 118: 3.28 0.34 0.23; O 105: -1.29 -2.15 2.20; Zn 67: -2.78 -0.94 -1.76; In 0: -0.41 0.61 -3.35; In 1: -3.12 -2.16 1.13; O 89: -2.99 2.60 -0.37; Zn 45: 1.88 -3.36 1.02", "about_this_form": ["In r²SCAN this form's highest filled level lies over the conduction edge or within 0.3 eV of it, so in a larger cell the band may take its electrons."], "nuclei": [{"nucleus": "¹⁷O of atom 95", "is": "the most changed O within 4 Å", "neighbours_(and_how_many_O_each_metal_has)": "Zn at 2.04 Å (4 O), Zn at 2.07 Å (4 O), In at 2.15 Å (5 O), In at 2.21 Å (6 O)", "from_the_defect_Å": 2.74, "in_the_perfect_film": "Zn at 2.01 Å (4 O), Zn at 2.05 Å (4 O), In at 2.18 Å (6 O), In at 2.19 Å (6 O)", "moved_from_there_Å": 0.13, "in_the_perfect_film_in_r²SCAN": {"C_Q_MHz": 2.55, "η": 0.31}, "C_Q_MHz": {"r²SCAN": 2.5, "LAK": 2.31, "HSE06": 2.69}, "η": {"r²SCAN": 0.81, "LAK": 0.8, "HSE06": 0.8}}, {"nucleus": "¹¹⁵In of atom 7", "is": "a metal with a share of the trapped electrons", "neighbours": "O at 2.17, 2.18, 2.19, 2.49 and 2.53 Å; nearest metal Zn at 2.98 Å", "from_the_defect_Å": 1.95, "in_the_perfect_film": "O at 2.11, 2.11, 2.17, 2.17, 2.48 and 2.54 Å; nearest metal Zn at 3.10 Å", "moved_from_there_Å": 0.17, "s_electrons_gained_in_r²SCAN": 0.07, "in_the_perfect_film_in_r²SCAN": {"C_Q_MHz": 250, "η": 0.81}, "C_Q_MHz": {"r²SCAN": 197, "LAK": 199, "HSE06": 209}, "η": {"r²SCAN": 0.18, "LAK": 0.28, "HSE06": 0.24}}], "other_atoms_within_4_Å": {"columns": "the atom (and its neighbours), its distance from the defect in Å, C_Q in MHz in the perfect film in r²SCAN, the same here in r²SCAN, LAK and HSE06, and η here in r²SCAN", "rows": ["Zn 65 (3 O, was 4 O) 1.59 33.1 19.4 20.7 20.5 0.21", "Zn 39 (3 O, was 4 O) 2.11 -25.2 38.7 38.4 -40.4 0.99", "In 12 (5 O, was 6 O) 2.34 -190 -236 -233 -251 0.11", "O 120 (In3) 2.66 6.13 6.80 6.28 7.11 0.15", "O 72 (In3Zn) 2.80 2.74 -2.69 -2.62 -2.77 0.83", "O 130 (InZn3) 2.85 3.61 3.39 3.16 3.58 0.19", "O 150 (In3Zn) 2.93 -2.05 -2.42 -2.16 -2.53 0.67", "O 85 (InZn3) 3.10 1.64 1.45 1.43 1.46 0.18", "O 156 (In2Zn2) 3.13 -1.54 1.76 1.64 1.76 0.96", "O 136 (InZn3) 3.17 -1.49 -1.78 -1.68 -1.88 0.29", "O 118 (In3Zn) 3.30 -2.20 -1.97 -1.71 -2.07 0.65", "O 105 (In2Zn2) 3.34 1.80 1.93 1.83 2.03 0.35", "Zn 67 (4 O) 3.43 22.4 22.3 22.7 22.9 0.84", "In 0 (6 O) 3.43 178 192 190 202 0.68", "In 1 (6 O) 3.96 -129 -154 -152 -162 0.88", "O 89 (In3Zn) 3.98 -2.11 -2.34 -2.14 -2.54 0.25", "Zn 45 (4 O) 3.98 -23.6 -24.1 -24.4 -25.0 0.76"]}, "run_times": ["r²SCAN ground state, with core levels and field gradients, in VASP, 2 runs (161 to 162 atoms): 546 to 729 s each on 16 vCPUs (AMD EPYC, Intel Xeon).", "LAK ground state, with core levels and field gradients, in VASP (161 atoms): 674 s on 16 vCPUs (AMD EPYC).", "HSE06 ground state, with core levels and field gradients, in VASP (161 atoms): 2,302 s on 16 vCPUs (Intel Xeon)."]}